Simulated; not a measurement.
{"formula": "K2Mn3S4", "space_group": "P2/c", "property": "magnetocrystalline anisotropy and orbital moments", "method": {"name": "r²SCAN with spin–orbit coupling, in the projected form, by second variation, without the spins' canting", "program": "dft", "known_error": "On insulators with first-row d³ or high-spin d⁵ ions in our tests, it missed the measured anisotropy by up to 0.35 meV per magnetic atom. On eight of those in the DFT code, second variation missed by up to 0.13 meV, which was half of that crystal's measured value, and gave the wrong sign for one with a tiny anisotropy. r²SCAN has no unique form for spins that can tilt. On 60 random magnets with small cells, in the DFT code but with older PAW data and coarser k-meshes, the spin–orbit part in its multicollinear form, which we trust less, differed from the projected form's by a median of 21%, and had the other sign for 6."}, "notes": ["These values belong to the calculated collinear order, which may well not be the real one, and another order would have others.", "The anisotropy is for 0 K, and includes the dipolar energy. We haven't tested the orbital moments against measurements.", "The remaining notes are on the crystal's structure and ground state.", "r²SCAN can choose the wrong magnetic order, or give one to a crystal that really has none."], "caution": "Some of these results are doubtful; see the notes after them.", "values": {"anisotropy_constant_MJ_per_m3": 0.14, "anisotropy_energy_meV_per_magnetic_atom": 0.061, "easy_axis": "[1 0 0.23]", "hard_axis": "[0.05 0 1]", "direction_is_clear_of_the_known_error": false, "orbital_moments_μB": {"spins along [1 0 0.23]": {"Mn1": 0.006, "Mn2": 0.006}, "spins along b": {"Mn1": 0.005, "Mn2": 0.007}}}, "structure": {"cell": {"a": 7.211, "b": 5.718, "c": 11.077, "beta": 112.48}, "sites": [["K", "2a", 0, 0, 0], ["K", "2e", 0, 0.4872, 0.25], ["Mn", "2f", 0.5, 0.7504, 0.25], ["Mn", "4g", 0.4994, 0.2499, 0.0134], ["S", "4g", 0.291, 0.0236, 0.8307], ["S", "4g", 0.2912, 0.4756, 0.5653]], "relaxed_in": "r²SCAN", "starting_structure": "a calculated one from the Materials Project"}, "ground_state": {"method": "r²SCAN", "program": "dft", "energy_above_hull_meV_per_atom": 0, "magnetic_order": "antiferromagnetic"}, "notes_on_the_results": {"notes": ["In the calculated order, spins are opposed in all of the Mn2–Mn2 pairs at 2.87 Å and in all of the Mn1–Mn2 pairs at 2.92 Å. An element's sites are numbered as they come in the structure. The real crystal's pattern can be another.", "Spin–orbit coupling is added to the collinear state by second variation. In r²SCAN the spin moments within atomic spheres are Mn1 ±4.08, Mn2 ±3.96 μB. Without spin–orbit coupling, and on a rough k-mesh, the gap is about 2.1 eV.", "The easiest direction comes out as [1 0 0.23]. Spins along b cost 0.061 meV per magnetic atom more, and along [0.05 0 1], the hardest, 0.076. The barrier between the first two is K = 0.140 MJ/m³. In our tests on insulators semilocal functionals have missed by as much as this K, so which direction is easiest is in some doubt.", "In meV per magnetic atom, the energy along b less that along [1 0 0.23] is made of +0.0217 from spin–orbit coupling in second variation and +0.0396 from the dipolar fields between the atoms (without a sample's shape). Half the change in each element's spin–orbit energy is K +0.0002, Mn +0.0166, S +0.0051. That splits what two elements cause together equally between them, and would add up to the first part if second order were exact.", "Orbital moments are means over a site's atoms, projected on orthogonalised (Löwdin) atomic orbitals, in second variation, and positive where parallel to the atom's spin.", "The dipolar part is summed over the spin density of the run without spin–orbit coupling. It leaves out each atom's field on itself, taking an atom to be all the points that lie nearest to it. With touching spheres as the atoms, it would be +0.0413 meV per magnetic atom, in place of +0.0396.", "In its projected form, r²SCAN sees the spin density only along the direction that is being tested, so a tilt of the spins away from that direction has no exchange field. Symmetry lets the spins cant when they lie along some of these directions. The projected form leaves out the energy of that canting, which can exceed the whole anisotropy, and reverse its sign. Second variation in the multicollinear form, which includes canting but can also give an ion a false anisotropy, above all one of spin ½, would make the whole energy along b less that along [1 0 0.23] +0.061 meV per magnetic atom, in place of +0.061.", "The finest k-mesh has 192 points, with a smearing of 0.05 eV. The directions are compared by their free energies at that smearing. The PAW data and the cutoff, of 528 eV, are the defaults of the DFT code.", "The remaining notes are on the crystal's structure and ground state.", "Without a U, the gap in r²SCAN of a compound with moments on an open d shell can be several times too narrow."]}, "run_times": {"this_property": ["r²SCAN single point (18 atoms, 24 k-points, spin-polarised): 29 s on 4 vCPUs (Intel Xeon).", "NumPy and SciPy, dipolar sum over the spin density: 18 s on 4 vCPUs (Intel Xeon).", "r²SCAN single point with force-theorem magnetic anisotropy, continued from the converged state, 3 runs (18 atoms, 24 k-points, spin-polarised): from 76 s to 6.3 min (192-point k-mesh for the non-self-consistent bands) on 4 vCPUs (Intel Xeon), summing to 13 min.", "Together these used 54 vCPU-minutes."]}}